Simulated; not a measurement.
{"formula": "La4ZnGa3", "space_group": "I4/mmm", "property": "electric field gradients and quadrupole couplings", "method": {"name": "r²SCAN", "program": "dft", "known_error": "In our tests on 74 crystals, 83 quadrupole couplings of various elements lay typically 10% from the measured ones, and within 25% four times in five, though small ones can be far off."}, "notes": ["The gradients are for atoms at rest. Vzz is the tensor's principal value of largest size. A coupling is the size of eQVzz/h, for the isotope's tabulated quadrupole moment Q (Stone, IAEA, INDC(NDS)-0833, 2021). A site's number counts its element's sites in the structure's order."], "caution": "Some of these results are doubtful; see the notes after them.", "values": {"sites": {"La": {"Vzz_1e21_V_per_m2": 2.42, "asymmetry": 0.22, "isotope": "139La", "quadrupole_coupling_size_MHz": 12.0, "highest_NQR_line_MHz": 2.57}, "Zn": {"Vzz_1e21_V_per_m2": 0.16, "asymmetry": 0.0, "isotope": "67Zn", "quadrupole_coupling_size_MHz": 0.48, "highest_NQR_line_MHz": 0.144}, "Ga1": {"Vzz_1e21_V_per_m2": 1.76, "asymmetry": 0.0, "Vzz_axis": "along c", "isotope": "69Ga", "quadrupole_coupling_size_MHz": 7.3, "highest_NQR_line_MHz": 3.65}, "Ga2": {"Vzz_1e21_V_per_m2": -2.16, "asymmetry": 0.0, "Vzz_axis": "along c", "isotope": "69Ga", "quadrupole_coupling_size_MHz": 8.93, "highest_NQR_line_MHz": 4.47}}}, "structure": {"cell": {"a": 5.313, "c": 15.214}, "sites": [["La", "8g", 0, 0.5, 0.1251], ["Zn", "2a", 0, 0, 0], ["Ga", "2b", 0, 0, 0.5], ["Ga", "4e", 0, 0, 0.2478]], "relaxed_in": "r²SCAN", "starting_structure": "a calculated one from the Alexandria database"}, "ground_state": {"method": "r²SCAN", "program": "dft", "energy_above_hull_meV_per_atom": 50, "magnetic_order": "none"}, "notes_on_the_results": {"notes": ["By Löwdin's projections, Ga1's p orbital along the axis of Vzz holds 0.71 electrons, and the two across it 0.83 each on average; Ga2's p orbital along the axis of Vzz holds 0.78 electrons, and the two across it 0.70 each on average. These counts move charge from anions to cations, so they compare only between sites with like neighbours, and to about 0.03 electron. In our tests an imbalance of under 0.2 electron followed the gradient poorly.", "At La and Zn, a coarser mesh of k-points may change the gradient by up to a quarter, or by 0.04 × 10²¹ V/m² where it is small."]}, "run_times": {"this_property": ["r²SCAN single point with electric field gradients (8 atoms, 1,944 k-points): 17 s on 16 vCPUs (AMD EPYC).", "r²SCAN single point with electric field gradients (8 atoms, 864 k-points): 24 s on 4 vCPUs (AMD EPYC).", "r²SCAN single point (8 atoms, 392 k-points): 21 s on 4 vCPUs (AMD EPYC).", "Together these used 7.5 vCPU-minutes."]}}